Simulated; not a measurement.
{"material": "amorphous In₉₁Si₉ oxide", "nominal_atomic_percent": {"In": 35.76, "O": 60.71, "Si": 3.54}, "how_its_cells_were_made": "The learned potential PET-MAD-S 1.6 cooled 6 melts of about 100 atoms (starting temperature 3300 to 3500 K) at 73 to 220 K/ps, with its pressure corrected to DFT's, to 45% of their starting temperature, and then to 300 K in a few ps. VASP, in r²SCAN+rVV10 without spin, then relaxed each glass's atoms and volume at 0 K. Springs kept the hot anions from pairing. So fast a quench leaves more disorder than a real glass has, and the composition may really crystallise or unmix.", "cell": "Number 3 of 6. One cell's values scatter about the glass's.", "atoms_in_the_cell": {"In": 36, "O": 62, "Si": 4}, "structure": {"method": "A learned potential's quench, last relaxed in r²SCAN+rVV10 by our DFT code.", "cubic_cell_side_angstrom": 10.979, "positions_angstrom": {"In": [[0.01, 2.15, 0.37], [10.15, 10.19, 10.08], [0.9, 7.68, 4.29], [2.91, 8.52, 1.68], [1.06, 7.12, 9.89], [6.52, 0.35, 5.07], [4.28, 5.76, 0.29], [0.7, 4.25, 6.1], [6.37, 6.54, 6.3], [4.56, 8.14, 8.92], [2.44, 6.8, 6.88], [7.76, 10.01, 7.69], [3.66, 2.58, 0.9], [7.54, 3.56, 7.11], [2.39, 1.31, 6.26], [7.96, 1.91, 10.24], [1.03, 2.94, 3.18], [2.38, 10.72, 9.61], [10.54, 1.67, 8.1], [6.35, 7.66, 2.73], [8.68, 8.89, 4.8], [9.18, 5.56, 4.1], [0.96, 5.41, 1.38], [3.62, 5.79, 3.68], [9.51, 6.86, 7.3], [6.03, 3.01, 3.5], [7.92, 10.82, 1.77], [9.82, 7.96, 1.78], [7.37, 7.63, 10.39], [5.27, 10.41, 0.2], [5.03, 1.23, 8.29], [9.06, 1.96, 4.76], [9.6, 4.92, 10.3], [0.3, 10.65, 3.17], [4.53, 8.86, 5.07], [2.28, 4.28, 8.86]], "O": [[7.34, 1.23, 3.28], [6.38, 9.29, 9.34], [8.31, 7.32, 3.33], [0.65, 0.86, 9.79], [0.47, 5.85, 7.53], [4.33, 1.84, 2.79], [3.87, 10.37, 2.05], [2.6, 4.44, 2.36], [9.76, 2.93, 9.67], [10.36, 3.93, 4.49], [10.95, 9.55, 4.98], [10.42, 6.65, 0.25], [3.66, 3.99, 10.37], [1.7, 8.72, 6.62], [0.86, 8.95, 2.16], [8.9, 0.35, 8.83], [5.56, 6.65, 9.92], [2.34, 6.81, 0.61], [1.78, 1.81, 1.44], [10.67, 3.78, 1.58], [7.63, 4.39, 2.97], [0.6, 0.22, 6.87], [2.95, 8.16, 3.86], [4.6, 4.15, 4.7], [10.05, 7.17, 5.31], [7.23, 6.28, 1.13], [6.99, 2.52, 5.37], [4.49, 6.95, 2.0], [1.9, 2.89, 5.04], [8.52, 10.86, 5.69], [7.72, 8.1, 6.73], [2.85, 6.71, 8.91], [3.14, 4.74, 6.97], [3.27, 0.13, 7.79], [10.88, 6.44, 2.9], [10.14, 9.03, 7.58], [9.31, 9.75, 2.88], [10.46, 1.49, 3.35], [0.83, 4.86, 10.18], [9.45, 2.73, 6.71], [6.71, 2.43, 8.66], [8.18, 5.39, 6.16], [7.93, 3.92, 0.27], [5.7, 4.69, 7.06], [5.99, 10.85, 7.03], [8.9, 8.9, 0.1], [6.49, 9.27, 4.31], [4.28, 2.41, 6.71], [9.46, 0.72, 0.57], [2.14, 0.44, 3.9], [5.54, 4.15, 1.54], [6.64, 0.93, 0.48], [5.38, 6.81, 4.49], [4.04, 1.05, 10.31], [0.95, 9.16, 9.88], [3.66, 9.21, 10.52], [8.57, 6.31, 9.09], [1.31, 2.84, 7.69], [4.42, 0.0, 4.68], [6.54, 9.17, 1.3], [4.52, 7.74, 6.86], [1.92, 5.95, 5.01]], "Si": [[4.42, 3.97, 6.32], [7.12, 4.69, 1.43], [3.64, 0.42, 3.29], [0.35, 9.61, 6.6]]}}, "density": {"method": "The volume that VASP's r²SCAN+rVV10 gave after the learned potential's quench.", "known_error": "It was 4% from the measured density (root mean square) in 45 oxide glasses and dense films.", "g_per_cm3": 6.57}, "thermal_conductivity": {"method": "Calculated by the harmonic theory of Allen and Feldman, in r²SCAN+rVV10 without spin, by our plane-wave PAW DFT code. That relaxed the cell's atoms again at its volume, to 0.003 eV/Å, and found its force constants by perturbation theory, at 500 eV and Γ. They were interpolated to 4×4×4 wavevectors, with the long-ranged forces of the Born charges. A mode's diffusivity sums its couplings to the others by the heat flux, and we gave that sum's delta function a Gaussian's standard deviation of 1 meV, which is four spacings of the lower half of the modes. The modes have Bose–Einstein statistics, and the structure is frozen at every temperature. Anharmonicity, the long free paths of sound waves, any electrons' heat and a film's interfaces are left out.", "known_error": "It usually reads low, and it failed its check on films. For about 55 bulk oxide glasses at room temperature, it gave a median 0.8 of the measured value, and 0.65 to 1.1 for eight in ten. About a quarter of those were measured as diffusivities, which we multiplied by our own heat capacities. For 19 oxide and nitride films the median was 0.8 too, but that range was 0.5 to 1.6, and it predicted the changes between one laboratory's films no better than assuming none. In–Zn and In–Ga–Zn oxides read 0.45 to 0.75, and no oxide of Hf or Zr could be checked. Other temperatures are nearly unchecked, and the cold values can be much lower still, as Si₃N₄'s was at 100 K.", "cautions": ["Some of these results are doubtful; see the notes after them."], "at_300_k_w_per_m_k": 0.779, "along_x_y_and_z_at_300_k_w_per_m_k": [0.792, 0.757, 0.787], "by_temperature_w_per_m_k": {"100 K": 0.437, "150 K": 0.576, "200 K": 0.671, "250 K": 0.735, "300 K": 0.779, "400 K": 0.832, "500 K": 0.86, "600 K": 0.877}, "notes_on_the_results": {"cautions": ["In this cell, the Bragg reflections are near or over our limit for a glass, so there may be some crystalline order."]}}, "dielectric_response": {"method": "Perturbation theory in r²SCAN+rVV10 by our DFT code, on a shifted 2×2×2 mesh, with the ions' part from the harmonic modes at Γ. One soft mode can dominate that part in a cell.", "known_error": "These weren't themselves checked against measurements. In 356 oxide cells both constants were a median 2% above those of a method in VASP, whose static constant erred by about 25% against measured oxides. That one was 1.6 to 1.8 times too high for five of nine films with much La or Zr, and only 0.4 to 0.6 of the four highest measured constants, those of Nb₂O₅, SrTa₂O₆, LaLuO₃ and a bismuth borate.", "electronic_dielectric_constant": 4.26, "static_dielectric_constant": 15.6, "mean_born_charges_e": {"In": 3.26, "O": -2.11, "Si": 3.34}}, "notes_on_the_results": {"remarks": ["1 of the 6 melts showed Bragg peaks at first, and ended amorphous only when cooled again, faster."]}, "run_times": ["r²SCAN+rVV10 relaxation, perturbation theory with a field and Allen–Feldman sums in our DFT code (102 atoms): 723 s on 16 vCPUs (AMD EPYC)."]}